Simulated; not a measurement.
{"formula": "Hf2Ni2Sn", "space_group": "P4/mbm", "property": "relaxed structure and formation energy", "method": {"name": "r²SCAN", "program": "dft", "known_error": "On alloys and other crystals with few anions or none in our tests, it missed measured formation enthalpies by 0.05 eV per atom and volumes by 1.5% on average. Its competing phases and elements may have used one too. Put on one zero, their energies agreed within 0.13 meV per atom in nine of ten, but about one magnetic run in fifty ended in another state."}, "notes": ["A learned potential took the relaxation's first steps, and DFT finished it. No distortion of lower symmetry was looked for, except any that an order of spins or orbitals brings, so the crystal may be unstable against one.", "The values with spin–orbit coupling rest on a further run, with no atom moved. All the others leave it out.", "The hull is built from a list of measured and predicted phases of these elements, in the same method. Most of those were relaxed by a learned potential and then loosely by DFT, which in a few left the potential's cell as it was.", "In our tests the cohesive energies of 22 transition metals missed by 0.4 eV per atom on average, and a compound carries its elements' errors in proportion.", "The states at the Fermi level are averaged over about 0.1 eV.", "The formation energy is relative to hcp Hf, ferromagnetic fcc Ni and grey Sn.", "A real form can lie above another if it is made at high pressure or temperature. DFT can also misrank two forms, as r²SCAN puts rutile above anatase, and hcp Co above bcc.", "r²SCAN puts grey tin, the reference for Sn, about 0.1 eV per atom too far below white tin, the metal (against the real difference in Mehl et al., arXiv:2010.07168). So a metal's formation energy can be about 0.1 eV too high for each Sn atom, as our fit to measured intermetallics also finds, with a wide scatter. That changes its energy above the hull only where elemental Sn is a competing phase."], "structure": {"cell": {"a": 7.024, "c": 3.378}, "sites": [["Hf", "4g", 0.1658, 0.6658, 0], ["Ni", "4h", 0.374, 0.874, 0.5], ["Sn", "2b", 0, 0, 0.5]], "relaxed_in": "r²SCAN", "before_relaxation": {"source": "a calculated one from the Materials Project", "space_group": "P4/mbm", "cell": {"a": 7.062, "c": 3.39}, "sites": [["Hf", "4g", 0.1671, 0.6671, 0], ["Ni", "4h", 0.3746, 0.8746, 0.5], ["Sn", "2b", 0, 0, 0.5]]}}, "values": {"formation_energy_eV_per_atom": -0.567, "energy_above_hull_meV_per_atom": 41, "cohesive_energy_eV_per_atom": 5.63, "band_gap_eV": 0.0, "states_at_fermi_level_per_eV_per_atom": 0.37, "unenhanced_sommerfeld_coefficient_mJ_per_K2_per_mol_of_atoms": 0.88, "density_g_per_cm3": 11.82, "volume_Å3_per_atom": 16.67, "magnetic_order": "none", "formation_energy_with_spin_orbit_eV_per_atom": -0.57, "band_gap_with_spin_orbit_eV": 0.0, "states_at_fermi_level_with_spin_orbit_per_eV_per_atom": 0.37, "dimensions_of_bonding": 3, "is_polar": false, "nearest_neighbours_Å": {"Ni–Ni": 2.5, "Hf–Ni": 2.67, "Ni–Sn": 2.77}, "neighbours": {"Hf": "6 Ni at 2.67 Å, 4 Sn at 3.12 Å and 3 Hf (1 at 3.29 and 2 at 3.38 Å)", "Ni": "1 Ni at 2.50 Å, 6 Hf at 2.67 Å and 2 Sn at 2.77 Å", "Sn": "4 Ni at 2.77 Å, 8 Hf at 3.12 Å and 2 Sn at 3.38 Å"}, "lowest_mixture_of_other_formulas": [{"formula": "HfNiSn", "space_group": "F-43m", "share_of_atoms": 0.6, "formation_energy_eV_per_atom": -0.681, "structure_is_from": "the Materials Project"}, {"formula": "HfNi", "space_group": "Cmcm", "share_of_atoms": 0.4, "formation_energy_eV_per_atom": -0.5, "structure_is_from": "the Materials Project"}], "energy_above_that_mixture_meV_per_atom": 41}, "notes_on_the_results": {"notes": ["Another structure of this formula, one from the Materials Project in space group P4_2/mnm, lies 11 meV per atom below the crystal. That structure has a formation energy of −0.579 eV per atom and 16.6 Å³ per atom, and is listed with 20 atoms in its primitive cell. On its own mesh of k-points, that structure's gap is zero in r²SCAN. The Materials Project or the COD lists a sample in that space group.", "The relaxed crystal is itself among the listed phases, one from the Materials Project, and the Materials Project or the COD lists a sample in its space group.", "No lower state came from starting with parallel spins."]}, "run_times": {"relaxation_and_ground_state": ["The learned potential PET-OMat, first guess at the structure, which DFT may not use (10 atoms): 8 s on 4 vCPUs (Intel Xeon).", "r²SCAN single point, 5 runs (10 atoms): from 13 s (192 k-points, light settings) to 23 s (500 k-points) on 4 vCPUs (AMD EPYC), summing to 91 s.", "r²SCAN relaxation (10 atoms, 216 k-points, 4 steps): 19 s on 4 vCPUs (AMD EPYC).", "r²SCAN relaxation (10 atoms, 500 k-points, 4 steps): 15 s on 16 vCPUs (AMD EPYC).", "r²SCAN single point with band energies (10 atoms, 252 k-points, bands at 148 k-points): 14 s on 16 vCPUs (AMD EPYC).", "r²SCAN single point with density of states (10 atoms, 108 k-points, 864-point k-mesh for the density of states): 23 s on 4 vCPUs (AMD EPYC).", "r²SCAN+SOC single point with density of states (10 atoms, 108 k-points, 864-point k-mesh for the density of states): 29 s on 16 vCPUs (AMD EPYC).", "Together these used 25 vCPU-minutes."]}}